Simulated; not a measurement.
{"material": "W(110) on Si₂N₂O(010) (sinoite structure)", "family": "metal films on covalent crystals", "design": {"metal": "W(110)", "substrate": "Si2N2O(010)"}, "interface": "W(110) on Si₂N₂O(010) (sinoite structure)", "metal_structure": "bcc", "model": "A clean film on a clean face, at 0 K. It is strained to a common cell with at least six of its atoms to a layer, and never to a smaller one or a multiple of that, even where the two lattices match, so it usually meets the face at many different sites. The work of adhesion is the work to part them, or twice the metal's surface energy if that is less. The contact angle follows from it by the Young–Dupré equation.", "method": "r²SCAN+rVV10 with PAW at 450 eV, in the DFT code. The learned potential PET-MAD searched for the face's reconstruction and the film's placing, and DFT relaxed the lowest that it found, with the ceramic's lower half held and the film's outer layers rigid. There is no dipole correction. Each material's crystal and surface energy, and an insulator's band edges, were calculated once beforehand, and aren't among this design's timed runs.", "check_against_measurements": {"summary": "This method failed its check. The work of adhesion was compared with published wetting, mostly read at second hand. Nearly all is of liquid drops, whose works were divided by 0.78, the median ratio of the liquids' measured tensions to the calculated surface energies. On 27 pairs, changes were 0.65 J/m² off, where 0.45 was allowed and predicting none gives 0.61, and the values were 0.7 J/m² too high on average, perhaps because the measured faces were oxidised. Changes of metal on one crystal were 0.44 off, against 0.70, and changes of crystal 0.92, against 0.36. The angle was not scored, and the height and the barrier are unchecked. Only six of the listed crystals were compared, and no film of Sb, Bi or a compound.", "properties": {}}, "work_of_adhesion_J_per_m2": 2.77, "work_to_part_J_per_m2": 2.77, "work_to_part_before_sides_relax_J_per_m2": 4.62, "work_to_part_by_PET_MAD_J_per_m2": 2.07, "given_back_as_sides_relax_J_per_m2": {"film": 0.22, "ceramic": 1.64}, "contact_angle_degrees": 107, "metal_surface_energy_J_per_m2": 3.91, "ceramic_surface_energy_mean_of_both_faces_J_per_m2": 2.42, "first_layer_above_highest_ceramic_atom_angstrom": 1.81, "first_layer_to_nearest_ceramic_atom": {"W–N": {"least_angstrom": 2.15, "mean_angstrom": 2.58, "film_atoms": 12, "film_atoms_near_the_least": 8, "near_means_within_angstrom": 0.35}, "W–Si": {"least_angstrom": 2.47, "mean_angstrom": 2.87, "film_atoms": 12, "film_atoms_near_the_least": 4, "near_means_within_angstrom": 0.35}, "W–O": {"least_angstrom": 2.97, "mean_angstrom": 3.44, "film_atoms": 12, "film_atoms_near_the_least": 4, "near_means_within_angstrom": 0.35}}, "in_the_top_angstrom_of_a_cell_of_the_bare_face": "2 N, 2 O and 2 Si", "area_angstrom2": 85.9, "film_principal_strains": [0.0217, -0.0083], "angle_as_laid_between_film_shortest_in_plane_bond_and_face_shortest_repeat_degrees": 53.9, "k_mesh": [3, 3, 1], "electron_barrier_with_HSE06_edges_eV": 3.89, "ceramic_HSE06_gap_on_its_mesh_eV": 6.68, "barrier_range_over_the_middle_atoms_eV": 0.3, "barrier_definition": "The bulk's HSE06 conduction edge, lined up on the electrostatic potential at the slab's middle atoms, less the slab's r²SCAN+rVV10 Fermi level. The range is the span of those atoms' line-ups. That span is between single sites of a thin, relaxed slab, and isn't the mean's error. In 173 test designs the innermost atoms alone moved the mean by at most about 0.25 eV.", "bulk_HSE06_and_r2SCAN_edges_seconds_on_16_CPUs": 11, "crystals": ["Si₂N₂O is indexed in Cmc21, with a = 8.867 Å, b = 5.481 Å, c = 4.845 Å, as DFT relaxed it. It started from the Crystallography Open Database's entry 2000185, which PET-MAD relaxed first."], "structure_relaxed_by_PET_MAD": {"cell_angstrom": [[-8.867, 0.0, 0.0], [0.0, -9.69, 0.0], [0.0, 0.0, 26.494]], "elements": ["N", "N", "N", "N", "Si", "Si", "Si", "Si", "O", "O", "O", "O", "Si", "Si", "Si", "Si", "N", "N", "N", "N", "N", "N", "N", "N", "Si", "Si", "Si", "Si", "O", "O", "O", "O", "Si", "Si", "Si", "Si", "N", "N", "N", "N", "N", "N", "N", "N", "Si", "Si", "Si", "Si", "O", "O", "O", "O", "Si", "Si", "Si", "Si", "N", "N", "N", "N", "W", "W", "W", "W", "W", "W", "W", "W", "W", "W", "W", "W", "W", "W", "W", "W", "W", "W", "W", "W", "W", "W", "W", "W", "W", "W", "W", "W", "W", "W", "W", "W", "W", "W", "W", "W", "W", "W", "W", "W", "W", "W", "W", "W", "W", "W", "W", "W"], "positions_angstrom": [[-6.323, -0.723, 5.5], [-6.323, -5.568, 5.5], [-2.544, -0.723, 5.5], [-2.544, -5.568, 5.5], [-5.902, -2.215, 5.893], [-5.902, -7.06, 5.893], [-2.966, -2.215, 5.892], [-2.966, -7.06, 5.892], [-4.434, -2.824, 5.568], [-4.434, -7.669, 5.568], [-0.0, -0.122, 6.425], [-0.0, -4.967, 6.425], [-7.265, -4.863, 6.689], [-7.265, -0.018, 6.689], [-1.602, -4.863, 6.689], [-1.602, -0.018, 6.689], [-6.849, -3.183, 6.904], [-6.849, -8.028, 6.904], [-2.018, -3.183, 6.904], [-2.018, -8.028, 6.904], [-1.917, -0.745, 8.267], [-1.917, -5.59, 8.267], [-6.95, -0.745, 8.267], [-6.95, -5.59, 8.267], [-1.562, -2.421, 8.415], [-1.562, -7.266, 8.415], [-7.304, -2.42, 8.415], [-7.304, -7.265, 8.415], [0.0, -2.687, 8.77], [0.0, -7.532, 8.77], [-4.428, -0.241, 9.152], [-4.44, -5.085, 9.154], [-2.866, -4.847, 9.491], [-2.85, -9.697, 9.5], [-6.017, -4.851, 9.5], [-6.0, -9.692, 9.492], [-2.464, -3.184, 9.669], [-2.508, -8.013, 9.657], [-6.36, -3.168, 9.656], [-6.401, -8.029, 9.668], [-6.315, -0.766, 11.029], [-6.4, -5.594, 11.008], [-2.468, -0.749, 11.009], [-2.549, -5.611, 11.028], [-5.949, -2.429, 11.163], [-6.084, -7.262, 11.185], [-2.785, -2.418, 11.186], [-2.92, -7.273, 11.163], [-4.376, -2.679, 11.47], [-4.494, -7.52, 11.474], [0.017, 0.149, 11.274], [-0.019, -4.695, 11.271], [-7.454, -4.771, 12.136], [-7.43, -9.683, 12.081], [-1.435, -4.838, 12.081], [-1.413, -9.615, 12.138], [-6.767, -3.19, 12.479], [-6.821, -8.068, 12.513], [-2.049, -3.224, 12.516], [-2.108, -8.037, 12.481], [-5.59, -3.975, 14.265], [-9.952, -3.898, 14.366], [-7.849, -5.597, 14.429], [-5.576, -7.265, 14.257], [-12.298, -5.584, 14.438], [-10.026, -7.189, 14.232], [-7.793, -8.743, 14.366], [-5.445, -10.428, 14.438], [-12.15, -8.821, 14.27], [-9.894, -10.442, 14.431], [-7.717, -2.345, 14.235], [-12.168, -2.421, 14.262], [-5.543, -2.356, 16.496], [-9.964, -2.368, 16.572], [-7.757, -3.964, 16.532], [-5.575, -5.601, 16.528], [-12.206, -3.977, 16.5], [-9.996, -5.591, 16.566], [-7.776, -7.213, 16.569], [-5.535, -8.823, 16.499], [-12.199, -7.201, 16.495], [-9.984, -8.807, 16.533], [-7.745, -10.436, 16.566], [-12.165, -10.446, 16.529], [-5.547, -3.974, 18.759], [-9.98, -3.974, 18.759], [-7.763, -5.589, 18.759], [-5.547, -7.204, 18.759], [-12.197, -5.589, 18.759], [-9.98, -7.204, 18.759], [-7.763, -8.819, 18.759], [-5.547, -10.434, 18.759], [-12.197, -8.819, 18.759], [-9.98, -10.434, 18.759], [-7.763, -2.359, 18.759], [-12.197, -2.359, 18.759], [-5.547, -2.359, 20.994], [-9.98, -2.359, 20.994], [-7.763, -3.974, 20.994], [-5.547, -5.589, 20.994], [-12.197, -3.974, 20.994], [-9.98, -5.589, 20.994], [-7.763, -7.204, 20.994], [-5.547, -8.818, 20.994], [-12.197, -7.204, 20.994], [-9.98, -8.818, 20.994], [-7.763, -10.434, 20.994], [-12.197, -10.434, 20.994]]}, "structure_relaxed_by_DFT": {"cell_angstrom": [[-8.867, 0.0, 0.0], [0.0, -9.69, 0.0], [0.0, 0.0, 26.494]], "elements": ["N", "N", "N", "N", "Si", "Si", "Si", "Si", "O", "O", "O", "O", "Si", "Si", "Si", "Si", "N", "N", "N", "N", "N", "N", "N", "N", "Si", "Si", "Si", "Si", "O", "O", "O", "O", "Si", "Si", "Si", "Si", "N", "N", "N", "N", "N", "N", "N", "N", "Si", "Si", "Si", "Si", "O", "O", "O", "O", "Si", "Si", "Si", "Si", "N", "N", "N", "N", "W", "W", "W", "W", "W", "W", "W", "W", "W", "W", "W", "W", "W", "W", "W", "W", "W", "W", "W", "W", "W", "W", "W", "W", "W", "W", "W", "W", "W", "W", "W", "W", "W", "W", "W", "W", "W", "W", "W", "W", "W", "W", "W", "W", "W", "W", "W", "W"], "positions_angstrom": [[-6.323, -0.723, 5.5], [-6.323, -5.568, 5.5], [-2.544, -0.723, 5.5], [-2.544, -5.568, 5.5], [-5.902, -2.215, 5.893], [-5.902, -7.06, 5.893], [-2.966, -2.215, 5.892], [-2.966, -7.06, 5.892], [-4.434, -2.824, 5.568], [-4.434, -7.669, 5.568], [-0.0, -0.122, 6.425], [-0.0, -4.967, 6.425], [-7.265, -4.863, 6.689], [-7.265, -0.018, 6.689], [-1.602, -4.863, 6.689], [-1.602, -0.018, 6.689], [-6.849, -3.183, 6.904], [-6.849, -8.028, 6.904], [-2.018, -3.183, 6.904], [-2.018, -8.028, 6.904], [-1.917, -0.745, 8.267], [-1.917, -5.59, 8.267], [-6.95, -0.745, 8.267], [-6.95, -5.59, 8.267], [-1.562, -2.421, 8.415], [-1.562, -7.266, 8.415], [-7.304, -2.42, 8.415], [-7.304, -7.265, 8.415], [0.0, -2.687, 8.77], [0.0, -7.532, 8.77], [-4.423, -0.251, 9.126], [-4.444, -5.096, 9.126], [-2.876, -4.854, 9.485], [-2.852, -9.706, 9.496], [-6.016, -4.861, 9.496], [-5.991, -9.699, 9.486], [-2.475, -3.189, 9.658], [-2.514, -8.021, 9.647], [-6.354, -3.176, 9.647], [-6.392, -8.034, 9.659], [-6.278, -0.778, 11.018], [-6.397, -5.607, 11.003], [-2.469, -0.762, 11.003], [-2.59, -5.622, 11.018], [-5.942, -2.442, 11.153], [-6.081, -7.276, 11.176], [-2.786, -2.431, 11.175], [-2.925, -7.287, 11.152], [-4.372, -2.714, 11.487], [-4.495, -7.561, 11.487], [0.064, 0.106, 11.285], [-0.064, -4.743, 11.284], [-7.489, -4.804, 12.129], [-7.389, -9.743, 12.121], [-1.477, -4.899, 12.121], [-1.379, -9.648, 12.129], [-6.808, -3.189, 12.447], [-6.832, -8.078, 12.502], [-2.032, -3.232, 12.501], [-2.06, -8.033, 12.447], [-5.568, -3.854, 14.249], [-9.944, -3.758, 14.349], [-7.806, -5.496, 14.48], [-5.541, -7.165, 14.236], [-12.285, -5.493, 14.394], [-10.013, -7.088, 14.184], [-7.796, -8.604, 14.349], [-5.453, -10.34, 14.395], [-12.171, -8.699, 14.248], [-9.932, -10.341, 14.479], [-7.724, -2.242, 14.183], [-12.199, -2.319, 14.238], [-5.538, -2.256, 16.46], [-9.964, -2.281, 16.536], [-7.75, -3.847, 16.514], [-5.544, -5.491, 16.507], [-12.208, -3.873, 16.47], [-9.987, -5.489, 16.528], [-7.774, -7.126, 16.536], [-5.53, -8.718, 16.47], [-12.201, -7.1, 16.46], [-9.989, -8.692, 16.514], [-7.752, -10.334, 16.527], [-12.194, -10.336, 16.507], [-5.544, -3.876, 18.73], [-9.978, -3.876, 18.73], [-7.761, -5.491, 18.73], [-5.544, -7.106, 18.73], [-12.194, -5.491, 18.73], [-9.978, -7.106, 18.73], [-7.761, -8.721, 18.73], [-5.544, -10.336, 18.73], [-12.194, -8.721, 18.73], [-9.978, -10.336, 18.73], [-7.761, -2.261, 18.73], [-12.194, -2.261, 18.73], [-5.544, -2.261, 20.965], [-9.978, -2.261, 20.965], [-7.761, -3.876, 20.965], [-5.544, -5.491, 20.965], [-12.194, -3.876, 20.965], [-9.978, -5.491, 20.965], [-7.761, -7.106, 20.965], [-5.544, -8.721, 20.965], [-12.194, -7.106, 20.965], [-9.978, -8.721, 20.965], [-7.761, -10.336, 20.965], [-12.194, -10.336, 20.965]]}, "run_times": ["search of a film's placings with PET-MAD (108 atoms): 71 s on 16 vCPUs (Intel Xeon).", "r²SCAN+rVV10 relaxation of a slab, 5 runs (48 to 108 atoms): 36 to 693 s each on 16 vCPUs (AMD EPYC, Intel Xeon).", "r²SCAN+rVV10 levels of a slab (108 atoms): 73 s on 16 vCPUs (Intel Xeon)."]}